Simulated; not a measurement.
{"formula": "Rb5SiO4(OH)", "space_group": "C2/m", "property": "Seebeck coefficient against doping and temperature", "of": {"carriers": "holes"}, "method": {"name": "Boltzmann equation at a constant relaxation time, on HSE06's bands with spin–orbit coupling, as our own script fitted them to its levels and r²SCAN's", "program": "The DFT code and BoltzTraP2 26.3.1", "known_error": "In our only tests with gaps over 1 eV in r²SCAN, on three oxides and TiCoSb, whose gaps reach 2.2 eV, it fell short of all 14 measured coefficients, typically by a third. Our checks add no k-points between the lines that a note describes, so a value can occasionally be off by several times what they show, above all where many bands cross near an edge, as in a supercell."}, "notes": ["Each mass is that of one parabolic band with as many holes and the same conductivity or Seebeck coefficient.", "The values without an axis are for grains of all orientations side by side. In so low a symmetry the axes are the conductivity's principal ones, which are found anew at each doping and temperature.", "While one sign of carrier conducts, the coefficient depends on how the relaxation time changes with energy, and not on its length. The second set of values has scattering in proportion to the density of states, which in doped crystals missed measurements by more, nearly always falling short, and sometimes had the wrong sign.", "Doping only moves the Fermi level in the static crystal's bands, which is crude at 10²¹ per cm³. Phonon drag and polarons are left out, and whether the crystal can be so doped or so heated isn't calculated.", "The remaining notes are on the crystal's structure and ground state.", "The gap in r²SCAN is typically 20 to 30% too narrow, by our tests."], "caution": "Some of these results are doubtful; see the notes after them.", "values": {"net_doping_per_cm3": [1e+18, 1e+19, 1e+20, 1e+21], "seebeck_coefficient_microvolt_per_K": {"300 K": [770, 572, 373, 173], "600 K": [817, 619, 420, 220], "900 K": [840, 641, 442, 242]}, "seebeck_coefficient_with_scattering_by_density_of_states_microvolt_per_K": {"300 K": [760, 562, 363, 165], "600 K": [811, 613, 414, 214], "900 K": [836, 637, 438, 238]}, "seebeck_coefficient_by_axis_microvolt_per_K": {"best conducting": {"300 K": [761, 562, 364, 164], "600 K": [811, 613, 414, 215], "900 K": [837, 638, 440, 240]}, "second": {"300 K": [761, 563, null, 210], "600 K": [837, 639, 440, 239], "900 K": [851, 652, 454, 253]}, "third": {"300 K": [808, 610, null, 163], "600 K": [808, 610, 411, 210], "900 K": [832, 633, 435, 234]}}, "conductivity_over_relaxation_time_1e18_per_ohm_m_s": {"300 K": [0.0016, 0.016, 0.16, 1.4], "600 K": [0.00082, 0.0082, 0.082, 0.75], "900 K": [0.00053, 0.0053, 0.053, 0.5]}, "conductivity_over_relaxation_time_by_axis_1e18_per_ohm_m_s": {"best conducting": {"300 K": [0.0029, 0.029, 0.28, 2.4], "600 K": [0.0014, 0.014, 0.14, 1.3], "900 K": [0.00089, 0.0089, 0.088, 0.82]}, "second": {"300 K": [0.00094, 0.0094, 0.093, 0.89], "600 K": [0.00062, 0.0062, 0.061, 0.58], "900 K": [0.00043, 0.0043, 0.043, 0.41]}, "third": {"300 K": [0.00093, 0.0093, 0.093, 0.8], "600 K": [0.00046, 0.0046, 0.045, 0.41], "900 K": [0.00028, 0.0028, 0.028, 0.26]}}, "fermi_level_below_the_valence_band_top_eV": {"300 K": [-0.19, -0.13, -0.07, -0.01], "600 K": [-0.43, -0.31, -0.19, -0.07], "900 K": [-0.68, -0.5, -0.32, -0.14]}, "conductivity_mass_in_electron_masses": {"300 K": [18, 18, 18, 21], "600 K": [34, 34, 35, 38], "900 K": [53, 53, 53, 57]}, "seebeck_mass_in_electron_masses": {"300 K": [8.5, 8.5, 8.4, 7.6], "600 K": [6.1, 6.1, 6.1, 5.7], "900 K": [4.9, 4.9, 4.8, 4.6]}, "highest_power_factor_over_relaxation_time_1e10_W_per_m_K2_s": {"300 K": 4.2, "600 K": 3.6, "900 K": 2.9}, "doping_at_that_power_factor_per_cm3": {"300 K": 8e+20, "600 K": 1e+21, "900 K": 1e+21}, "seebeck_coefficient_at_that_power_factor_microvolt_per_K": {"300 K": 197, "600 K": 220, "900 K": 242}, "gap_of_these_bands_eV": 4.29}, "structure": {"cell": {"a": 7.381, "b": 10.773, "c": 11.957, "beta": 106.26}, "sites": [["Rb", "4g", 0, 0.1924, 0], ["Rb", "4i", 0.2311, 0, 0.4694], ["Rb", "4i", 0.2874, 0, 0.8969], ["Rb", "8j", 0.1526, 0.2598, 0.3017], ["H", "4h", 0, 0.2879, 0.5], ["Si", "4i", 0.3294, 0, 0.1957], ["O", "4h", 0, 0.1985, 0.5], ["O", "4i", 0.1084, 0, 0.2019], ["O", "4i", 0.4783, 0, 0.3276], ["O", "8j", 0.1303, 0.3753, 0.875]], "relaxed_in": "r²SCAN", "starting_structure": "a calculated one from the Materials Project"}, "ground_state": {"method": "r²SCAN", "program": "dft", "energy_above_hull_meV_per_atom": 0, "magnetic_order": "none"}, "notes_on_the_results": {"notes": ["The holes are so heavy that they may hop rather than move in bands, which the calculation assumes.", "The bands are r²SCAN's, corrected by a fit to HSE06's own levels at 36 k-points. Near the edges the fit misses a point that is left out of it by about 2 meV, on average.", "The bands have a gap of 4.29 eV, against a gap of 3.36 eV in r²SCAN with spin–orbit coupling.", "Within 0.3 eV of their top, the valence bands have maxima at the zone-boundary point k = (0, 1, 0) (one valley), at the zone-boundary point k = (0.5, 0.5, −0.5) (one valley), at a point near k = (0.2, 1, −0.22) (2 valleys, 0.04 eV lower), at a point near k = (0.75, 0.02, −0.31) (2 valleys, 0.09 eV lower) and further off at other points. Here k is in the reciprocal axes of the conventional cell. Valleys with a barrier of under 15 meV between them count as one. Where two bands cross, the interpolation can make the crossing look like a valley.", "The sums count the calculated bands' states within 1.2 eV of the band edges, with BoltzTraP2's limit on the Fermi function's argument (fd._FD_XMAX) set to 60. For the second set, our script finds the mean squared velocity at each energy in bins of 0.005 meV, on up to eight randomly shifted k-meshes.", "BoltzTraP2 interpolated the bands from 306 k-points that symmetry leaves distinct, and misses further points near the edges by about 1 meV. The crystal's lattice planes lie up to 11.5 Å apart, so each k-point near a band edge was put on a line of 12 across the zone, at right angles to those planes. As a check, the sums were repeated with lines of half as many, and with a Fourier series that is smoother from one line to the next, each time with other random shifts. That changes the given tables of Seebeck coefficients and conductivities by 3% or less, with a coefficient's size taken as at least 86 μV/K and at most 500. Any that it changes by over 5%, or doesn't give, is null, as is an axis's coefficient wherever its conductivity is. So is any mass or power factor that rests on one, or itself changes by over 10%, or whose best doping isn't settled.", "The highest power factor is sought among the dopings of 10¹⁷ to 10²¹ per cm³ that give the coefficient the carriers' own sign, and leave the Fermi level within 0.5 eV of the gap. At 600 and 900 K it is still rising at one of those limits."]}, "run_times": {"this_property": ["r²SCAN+SOC single point with band energies, 5 runs (24 atoms, 24 k-points): from 10 s (bands at 10 k-points) to 64 s (bands at 82 k-points) on 16 vCPUs, summing to 3.1 min.", "Gaussian-process model of a hybrid's correction to the bands, 3 runs: 1 to 2 s each on 4 vCPUs (Intel Xeon), summing to 4 s.", "HSE06+SOC single point with band energies, 3 runs (24 atoms, 12 k-points, light settings): from 1.8 min to 2.2 min (both of those: bands at 9 k-points) on 32 vCPUs (Intel Xeon), summing to 6.1 min.", "r²SCAN+SOC single point with band energies, 3 runs (24 atoms, 24 k-points): from 96 s to 2.2 min (both of those: bands at 67 k-points) on 16 vCPUs (Intel Xeon), summing to 5.7 min.", "BoltzTraP2, band interpolation and Boltzmann transport, 3 runs (24 atoms, 14 bands): from 17 s to 18 s (both of those: 306 irreducible k-points) on 4 vCPUs (AMD EPYC), summing to 53 s.", "BoltzTraP2, band interpolation and search for valleys (24 atoms, 14 bands, 110 irreducible k-points): 3 s on 4 vCPUs (AMD EPYC).", "Together these used 5.7 vCPU-hours."]}}